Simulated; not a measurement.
{"formula": "MoO2", "space_group": "P2_1/c", "property": "relaxed structure and ground state", "method": {"name": "r²SCAN0", "program": "dft", "in_general": "The crystal is relaxed with density functional theory in a plane-wave PAW code, using r²SCAN0, a hybrid of r²SCAN with a quarter of exact exchange, with spin. DFT starts from a learned potential's guess (PET-MAD or PET-OMat) where that lies near the starting structure, and from the starting structure too where the guess goes far. A few collinear magnetic orders are tried wherever a moment survives, and the relaxation keeps the starting symmetry unless such an order lowers it. All this is at 0 K, for perfectly ordered crystals, without zero-point energy, spin–orbit coupling, a Hubbard U or long-range dispersion forces. Here r²SCAN relaxes each crystal first and searches its magnetic orders. r²SCAN0 then relaxes it again on a coarser k-mesh, and its energy is corrected to the usual mesh by the change that r²SCAN shows between the two. In HSE06, where we tested it, that leaves an error of about 2 meV per atom in an insulator, and up to 20 in a metal. Where both functionals give a crystal no moments and a gap of over 0.15 eV, and r²SCAN shows that the coarser mesh displaces its structure, that is corrected in the same way."}, "caution": "Some of these results are doubtful; see the notes after them.", "structure": {"cell": {"a": 5.528, "b": 4.83, "c": 5.606, "beta": 119.02}, "sites": [["Mo", "4e", 0.2333, 0.0109, 0.2159], ["O", "4e", 0.1075, 0.7151, 0.3755], ["O", "4e", 0.3922, 0.1993, 0.5911]], "relaxed_in": "r²SCAN0", "starting_structure": "a calculated one from the Materials Project", "before_relaxation": {"space_group": "P2_1/c", "cell": {"a": 5.541, "b": 4.869, "c": 5.641, "beta": 120.18}, "sites": [["Mo", "4e", 0.2299, 0.0078, 0.2132], ["O", "4e", 0.1118, 0.719, 0.3777], ["O", "4e", 0.3906, 0.1979, 0.5917]]}}, "values": {"volume_Å3_per_atom": 10.91, "density_g_per_cm3": 6.49, "formation_energy_eV_per_atom": -2.071, "band_gap_eV": 1.5, "least_direct_gap_eV": 1.76, "magnetic_order": "antiferromagnetic", "net_spin_moment_μB_per_formula_unit": 0.0, "largest_atomic_spin_moment_μB": 0.7}, "notes_on_the_results": {"notes": ["Relaxed MoO₂: space group P2_1/c, 12 atoms in the primitive cell, 10.91 Å³ per atom, 6.49 g/cm³", "Neighbours: Mo has 6 O at 1.95 to 2.08 Å and 1 Mo at 2.54 Å [MoO₆ octahedron, angles 82 to 100°]. O1 has 3 Mo (1 at 1.96, 1 at 1.98 and 1 at 2.01 Å). O2 has 3 Mo (1 at 1.95, 1 at 2.06 and 1 at 2.08 Å).", "Formation energy: −2.071 eV per atom, from bcc Mo (space group Im-3m) and O₂ molecules.", "Magnetism: antiferromagnetic, with no net moment. Spins are opposed in all of the Mo–Mo pairs at 2.54 Å and in none at 3.12 Å. The spins form (100) layers 2.3 to 2.6 Å apart, two up and two down. The pairs that O bridges at over 140° are Mo–O–Mo at 3.77 Å (142°), all parallel. The moments within atomic spheres, whose radii are about 0.4 of each atom's shortest bond and so grow with it, are Mo ±0.70 μB. r²SCAN's lowest order has no gap, and this order is the lowest with opposed spins that a search in r²SCAN with a U found. r²SCAN0 didn't give both parallel and opposed spins in states that can be compared, so no energy between orders is given.", "r²SCAN0 began from r²SCAN's result, and ran on a coarser k-mesh. r²SCAN makes this crystal a metal, unlike r²SCAN0, so it can't correct the energy for that mesh, which may leave it off by a few meV per atom.", "r²SCAN had relaxed the crystal to 10.95 Å³ per atom.", "Band gap (r²SCAN0): 1.50 eV, indirect. The least direct gap is 1.76 eV. That is in the zone of the magnetic cell, which is twice as large as the crystal's primitive cell and folds its bands. On this structure r²SCAN has no gap."]}, "run_times": {"this_calculation": ["r²SCAN single point, 8 runs (12 atoms): from 5 s (126 k-points, light settings) to 34 s (126 k-points, spin-polarised, light settings) on 4 vCPUs, summing to 1.9 min.", "r²SCAN single point, 9 runs: from 7 s (24 atoms, 72 k-points, spin-polarised, light settings) to 21 s (12 atoms, 672 k-points) on 16 vCPUs, summing to 2.0 min.", "r²SCAN relaxation (12 atoms, 288 k-points, 6 steps): 18 s on 16 vCPUs (Intel Xeon).", "r²SCAN+U single point, 14 runs: from 10 s (12 atoms, 126 k-points, light settings) to 33 s (12 atoms, 64 k-points, spin-polarised) on 4 vCPUs (Intel Xeon), summing to 5.3 min.", "r²SCAN+U single point, 14 runs (spin-polarised): from 6 s (24 atoms, 72 k-points, light settings) to 42 s (24 atoms, 80 k-points, light settings) on 16 vCPUs, summing to 3.8 min.", "r²SCAN+U search for the lowest filling of the orbitals, 2 runs (spin-polarised, light settings): 33 s (24 atoms, 12 k-points) and 5.0 min (12 atoms, 3×3×3 k-mesh) on 4 vCPUs (Intel Xeon).", "r²SCAN0 single point, 6 runs: from 1.9 min (12 atoms, 96 k-points) to 5.0 min (24 atoms, 48 k-points, spin-polarised) on 16 vCPUs (AMD EPYC), summing to 20 min.", "PBEsol+U single point, 8 runs (spin-polarised): from 5 s (12 atoms, 3×3×3 k-mesh) to 23 s (24 atoms, 12 k-points) on 4 vCPUs, summing to 85 s.", "PBEsol+U search for the lowest filling of the orbitals, 2 runs (spin-polarised, light settings): 86 s (12 atoms, 3×3×3 k-mesh) and 99 s (24 atoms, 12 k-points) on 4 vCPUs.", "r²SCAN0 single point, 3 runs (24 atoms, spin-polarised): from 53 s (48 k-points) to 3.1 min (64 k-points) on 16 vCPUs, summing to 4.9 min.", "r²SCAN0 relaxation (24 atoms, 48 k-points, spin-polarised, 8 steps): 3.8 min on 16 vCPUs (AMD EPYC).", "r²SCAN0 relaxation (12 atoms, 96 k-points, 10 steps): 7.4 min on 16 vCPUs (AMD EPYC).", "r²SCAN single point with band energies, 3 runs (24 atoms, 336 k-points, spin-polarised): from 19 s (bands at 34 k-points) to 34 s (bands at 250 k-points) on 16 vCPUs (AMD EPYC), summing to 73 s.", "r²SCAN0 single point with band energies (24 atoms, 64 k-points, bands at 7 k-points, spin-polarised): 6.8 min on 16 vCPUs (AMD EPYC).", "Together these used 15 vCPU-hours."]}}